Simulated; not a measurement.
{"formula": "CdBeS2", "space_group": "P-4m2", "property": "electric field gradients and quadrupole couplings", "method": {"name": "r²SCAN", "program": "dft", "known_error": "In our tests on 74 crystals, 83 quadrupole couplings of various elements lay typically 10% from the measured ones, and within 25% four times in five, though small ones can be far off."}, "notes": ["The gradients are for atoms at rest. Vzz is the tensor's principal value of largest size. A coupling is the size of eQVzz/h, for the isotope's tabulated quadrupole moment Q (Stone, IAEA, INDC(NDS)-0833, 2021).", "The remaining notes are on the crystal's structure and ground state.", "The gap in r²SCAN is typically 20 to 30% too narrow, by our tests."], "values": {"sites": {"Cd": {"Vzz_1e21_V_per_m2": -8.54, "asymmetry": 0.0}, "Be": {"Vzz_1e21_V_per_m2": 0.17, "asymmetry": 0.0, "isotope": "9Be", "quadrupole_coupling_size_MHz": 0.217, "highest_NQR_line_MHz": 0.109}, "S": {"Vzz_1e21_V_per_m2": -3.52, "asymmetry": 0.31, "Vzz_axis": "at right angles to c", "isotope": "33S", "quadrupole_coupling_size_MHz": 5.9, "highest_NQR_line_MHz": 3.0}}}, "structure": {"cell": {"a": 3.709, "c": 5.618}, "sites": [["Cd", "1a", 0, 0, 0], ["Be", "1c", 0.5, 0.5, 0.5], ["S", "2g", 0, 0.5, 0.3013]], "relaxed_in": "r²SCAN", "starting_structure": "a calculated one from the Open Quantum Materials Database"}, "ground_state": {"method": "r²SCAN", "program": "dft", "energy_above_hull_meV_per_atom": 95, "magnetic_order": "none"}, "notes_on_the_results": {"notes": ["By Löwdin's projections, S's p orbital along the axis of Vzz holds 1.72 electrons, and the two across it 1.57 each on average. These counts move charge from anions to cations, so they compare only between sites with like neighbours, and to about 0.03 electron. In our tests an imbalance of under 0.2 electron followed the gradient poorly."]}, "run_times": {"this_property": ["r²SCAN single point with electric field gradients (4 atoms, 490 k-points): 5 s on 4 vCPUs (AMD EPYC).", "r²SCAN single point (4 atoms, 490 k-points): 5 s on 4 vCPUs (AMD EPYC).", "Together these used 40 vCPU-seconds."]}}